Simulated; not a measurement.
{"formula": "C12H12I3N2Sb", "space_group": "P-1", "property": "spin–orbit splittings at the band edges", "method": {"name": "r²SCAN with spin–orbit coupling", "program": "dft", "known_error": "In our tests on 11 semiconductors with no atom heavier than tellurium, r²SCAN's split-off energies were typically 5% under the measured ones (in Carrier and Wei, arXiv:cond-mat/0403409), while its gaps are usually too narrow, and its spin splittings have had only one test against measurement (Sakano et al., arXiv:1205.3005)."}, "notes": ["The bands, and so the gap, were made self-consistent with spin–orbit coupling, with no atom moved.", "The crystal has an inversion, which with time reversal keeps every level twofold, so no band's spins are split.", "Coordinates of k are in the reciprocal axes of the conventional cell.", "The remaining notes are on the crystal's structure and ground state.", "The gap in r²SCAN+rVV10 is typically 20 to 30% too narrow, by our tests.", "With spin–orbit coupling a gap in r²SCAN+rVV10 is usually too narrow, so it needn't be nearer the real one than the gap without."], "caution": "The crystal's structure or ground state is in some doubt; see the notes after the results.", "structure": {"cell": {"a": 9.054, "b": 9.932, "c": 10.985, "alpha": 63.76, "beta": 73.96, "gamma": 85.38}, "sites": [["N", "2i", 0.122, 0.1317, 0.1912], ["N", "2i", 0.2636, 0.2492, 0.7146], ["H", "2i", 0.028, 0.6964, 0.8542], ["H", "2i", 0.099, 0.4075, 0.7021], ["H", "2i", 0.153, 0.4934, 0.1253], ["H", "2i", 0.2861, 0.9738, 0.2324], ["H", "2i", 0.2762, 0.6025, 0.677], ["H", "2i", 0.3007, 0.4533, 0.3611], ["H", "2i", 0.3657, 0.7121, 0.3017], ["H", "2i", 0.4243, 0.5571, 0.1012], ["H", "2i", 0.4417, 0.1055, 0.7225], ["H", "2i", 0.4393, 0.3147, 0.3908], ["H", "2i", 0.4404, 0.5851, 0.867], ["H", "2i", 0.48, 0.1493, 0.2165], ["C", "2i", 0.0861, 0.2746, 0.1601], ["C", "2i", 0.1872, 0.3792, 0.1491], ["C", "2i", 0.2183, 0.3853, 0.7023], ["C", "2i", 0.2617, 0.09, 0.2088], ["C", "2i", 0.3177, 0.493, 0.6885], ["C", "2i", 0.3315, 0.3358, 0.1716], ["C", "2i", 0.3687, 0.1881, 0.1997], ["C", "2i", 0.4102, 0.2165, 0.7135], ["C", "2i", 0.4193, 0.4296, 0.3203], ["C", "2i", 0.4412, 0.4411, 0.1713], ["C", "2i", 0.4708, 0.4604, 0.6873], ["C", "2i", 0.4838, 0.6817, 0.2999], ["Sb", "2i", 0.0675, 0.0565, 0.7697], ["I", "2i", 0.0319, 0.7289, 0.4655], ["I", "2i", 0.1985, 0.8299, 0.0312], ["I", "2i", 0.2866, 0.9445, 0.6008]], "relaxed_in": "r²SCAN+rVV10", "starting_structure": "a measured one from the Crystallography Open Database"}, "values": {"r²SCAN_gap_without_the_coupling_eV": 2.35, "r²SCAN_gap_with_the_coupling_eV": 2.24, "valence_top_at": "zone-boundary point k = (0.5, −0.5, 0)", "conduction_bottom_at": "zone-boundary point k = (0.5, −0.5, 0)", "valence_spin_splitting_meV": 0, "valence_spin_splitting_coefficient_α_eV_Å": 0, "conduction_spin_splitting_meV": 0, "conduction_spin_splitting_coefficient_α_eV_Å": 0}, "ground_state": {"method": "r²SCAN+rVV10", "program": "dft", "energy_above_hull_meV_per_atom": 182, "magnetic_order": "none"}, "notes_on_the_results": {"notes": ["Without the coupling, neither edge is a threefold level that lies clear of the other bands, so no split-off energy is given.", "The remaining notes are on the crystal's structure and ground state.", "The ground state's band edges weren't searched for again with spin–orbit coupling, so its gap with that may be too wide."]}, "run_times": {"this_property": ["r²SCAN single point, 2 runs (60 atoms): 11 s (12 k-points) and 30 s (48 k-points) on 16 vCPUs (AMD EPYC).", "r²SCAN single point with band energies, 2 runs (60 atoms, 12 k-points): 22 s (bands at 24 k-points) and 42 s (bands at 69 k-points) on 16 vCPUs (AMD EPYC).", "r²SCAN+SOC single point with band energies (60 atoms, 12 k-points, with a search for the band edges over many further k-points): 44 s on 16 vCPUs (AMD EPYC).", "Together these used 40 vCPU-minutes."]}}